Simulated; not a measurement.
{"formula": "HfNi6Ga", "space_group": "P4/mmm", "property": "electric field gradients and quadrupole couplings", "method": {"name": "r²SCAN", "program": "our DFT code", "known_error": "In our tests on 74 crystals, none a known magnet or with a U, 83 quadrupole couplings lay typically 10% from the measured ones, but small ones can be far off, and in four salts with nearly degenerate d orbitals Fe's Mössbauer splittings were mostly 1.6 to 3 times too large."}, "notes": ["The gradients are for atoms at rest. Vzz is the tensor's principal value of largest size. A coupling is the size of eQVzz/h, for the isotope's tabulated quadrupole moment Q (Stone, IAEA, INDC(NDS)-0833, 2021). A site's number counts its element's sites in the structure's order.", "Spin–orbit coupling is left out, which can move the gradients at and beside Hf. In our tests it moved some heavy elements' by next to nothing, and Bi's in Bi₂Se₃ by over half.", "The gradients are those of the magnetic state, whose order, uneven filling of the orbitals or slight distortion can give a site a gradient or an asymmetry that the structure's symmetry forbids. Where it makes a site's atoms differ, the largest is given. An NQR line leaves out the hyperfine field of that order, which would split it."], "caution": "Some of these results are doubtful; see the notes after them.", "structure": {"cell": {"a": 3.653, "c": 7.083}, "sites": [["Hf", "1a", 0, 0, 0], ["Ni", "1c", 0.5, 0.5, 0], ["Ni", "1d", 0.5, 0.5, 0.5], ["Ni", "4i", 0, 0.5, 0.2634], ["Ga", "1b", 0, 0, 0.5]], "relaxed_in": "r²SCAN", "starting_structure": "a guess, made by putting other elements into another crystal's structure, and relaxing or resizing it with learned potentials"}, "values": {"sites": {"Hf": {"Vzz_1e21_V_per_m2": 3.41, "asymmetry": 0.0, "isotope": "177Hf", "quadrupole_coupling_size_MHz": 278, "highest_NQR_line_MHz": 59.5}, "Ni1": {"Vzz_1e21_V_per_m2": -4.01, "asymmetry": 0.0, "isotope": "61Ni", "quadrupole_coupling_size_MHz": 15.7, "highest_NQR_line_MHz": 7.85}, "Ni2": {"Vzz_1e21_V_per_m2": -1.55, "asymmetry": 0.0, "isotope": "61Ni", "quadrupole_coupling_size_MHz": 6.06, "highest_NQR_line_MHz": 3.03}, "Ni3": {"Vzz_1e21_V_per_m2": -2.8, "asymmetry": 0.08, "isotope": "61Ni", "quadrupole_coupling_size_MHz": 11.0, "highest_NQR_line_MHz": 5.49}, "Ga": {"Vzz_1e21_V_per_m2": -0.2, "asymmetry": 0.0, "Vzz_axis": "along c", "isotope": "69Ga", "quadrupole_coupling_size_MHz": 0.846, "highest_NQR_line_MHz": 0.423}}}, "ground_state": {"method": "r²SCAN", "program": "our DFT code", "energy_above_hull_meV_per_atom": 5, "magnetic_order": "ferromagnetic"}, "notes_on_the_results": {"notes": ["By Löwdin's projections, Ga's p orbital along the axis of Vzz holds 0.90 electrons, and the two across it 0.88 each on average. These counts move charge from anions to cations, so they compare only between sites with like neighbours, and to about 0.03 electron. In our tests an imbalance of under 0.2 electron followed the gradient poorly.", "The gradient at Ni1, Ni2 and Ni3 is less sure than the known error says. In our repeats of gradients over 0.3 × 10²¹ V/m² that passed our other checks, our DFT code's and VASP's sizes differed by over a quarter at 17 of 48 sites of Ni and 12 of 44 of Ir, against 4% of all others.", "At Hf, Ni1, Ni2 and Ni3, a coarser mesh of k-points may change the gradient by up to a quarter, or by 0.04 × 10²¹ V/m² where it is small.", "The remaining notes are on the crystal's structure and ground state.", "DFT often gives a metal weak moments that the real one lacks, so this one's may not be real."]}, "run_times": {"this_property": ["Our DFT code, r²SCAN single point with electric field gradients, 2 runs (8 atoms, spin-polarised): 56 s (1,960 k-points) and 82 s (3,872 k-points) on 16 vCPUs (AMD EPYC).", "Our DFT code, r²SCAN single point (8 atoms, 968 k-points, spin-polarised): 93 s on 4 vCPUs (AMD EPYC).", "Together these used 43 vCPU-minutes."]}}